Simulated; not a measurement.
{"formula": "CaMgGa6", "space_group": "Pmm2", "property": "optical response and colour of a metal", "method": {"name": "r²SCAN", "program": "dft", "known_error": "In our tests on 21 metals, its reflectance near 633 nm missed the measured one by 4 percentage points in the median, but by 19 to 28 in copper, TiN and AuAl₂, and in an earlier test by 38 in VN."}, "notes": ["The spectrum is that of independent particles, without local fields or spin–orbit coupling. The free electrons' damping isn't calculated, but taken as 0.1 eV. The transitions between bands are smeared by 0.1 eV, and their lifetimes, which would smooth peaks and dips, are left out.", "A reflectance is a flat surface's at normal incidence, and the colour is that of its mirror reflection in daylight. They and ε are means over polarisations. The film is free-standing and has that mean ε, and the sunlight is AM1.5G. The sphere is far smaller than the wavelength, and a value for a range is a mean over photon energy. The dip is the lowest clear local minimum from 390 to 750 nm, and its place is only rough.", "The lowest plasmon is taken as the first energy at which ε₁ rises through zero with an ε₂ under 2, or under 5 if that zero is sharp. The strongest peak of energy loss can lie far higher. Over 8 eV ε₁ often grazes zero, so the plasmon can be many eV wide, and another zero could have counted. Its energy hasn't been tested against measurement."], "caution": "The crystal's structure or ground state is in some doubt; see the notes after the results.", "values": {"unscreened_plasma_energy_of_free_electrons_eV": 5.85, "least_unscreened_plasma_energy_over_polarisations_eV": 3.86, "polarisation_of_plasmon_and_onset": "along b", "lowest_plasmon_eV": 13.27, "interband_onset_eV": null, "reflectance_percent": {"450 nm": 70, "550 nm": 68, "633 nm": 68, "650 nm": 69}, "permittivity_at_633_nm": {"ε1": -9.8, "ε2": 30}, "dip_in_reflectance": {"wavelength_nm": 580, "reflectance_percent": 67}, "interband_ε2": {"0.5 eV": 60, "0.75 eV": 59, "1 eV": 61, "1.25 eV": 47, "1.5 eV": 37, "2 eV": 30, "3 eV": 19, "5 eV": 3.8}, "plasmonic_quality_−ε1/ε2_at_633_nm": 0.32, "colour_CIELAB": {"L*": 86, "a*": 0, "b*": -1, "C*": 1}, "sunlight_absorbed_by_an_opaque_piece_percent": 29, "daylight_through_a_10_nm_film_percent": 13, "width_of_hyperbolic_range_eV": 0.0, "absorption_of_a_small_sphere_in_water_um2_per_um3": {"400 to 700 nm": 8.5, "700 to 1350 nm": 2.9}, "mean_interband_ε2_from_800_to_2500_nm": 54}, "structure": {"cell": {"a": 4.068, "b": 5.826, "c": 6.663}, "sites": [["Ca", "1a", 0, 0, 0], ["Mg", "1d", 0.5, 0.5, 0.1223], ["Ga", "1b", 0, 0.5, 0.8042], ["Ga", "1c", 0.5, 0, 0.3371], ["Ga", "2g", 0, 0.2792, 0.4236], ["Ga", "2h", 0.5, 0.2259, 0.7059]], "relaxed_in": "r²SCAN", "starting_structure": "a calculated one from the Alexandria database"}, "ground_state": {"method": "r²SCAN", "program": "dft", "energy_above_hull_meV_per_atom": 116, "magnetic_order": "none"}, "notes_on_the_results": {"notes": ["The free electrons' plasma energy is 5.85 eV (6.0 along a, 7.2 along b and 3.9 along c). The plasmon is given for light polarised along b, where the crystal conducts best. With the transitions between bands, the lowest plasmon lies at 13.27 eV, where that polarisation's ε₁ rises through zero and ε₂, with the free electrons' part, is 0.11.", "For light polarised along b, the ε₂ of the transitions between bands is already over 1 at 0.3 eV, the lowest energy that is looked at, so no onset is given. A clear window, in which it stays under 1 just above the plasmon, is looked for only where the plasmon lies under 5 eV.", "At 633 nm, by axis, ε is −11 + 34i along a, −22 + 23i along b and 3.1 + 35i along c. Depending on the polarisation, it reflects 68% along a, 76% along b and 61% along c, a contrast of 15 points.", "The absorption of a small sphere of it in water has no strong, clear peak between 0.5 and 5 eV, but rises to 72 μm² per μm³ by 5 eV. The sphere's plasmon needs ε₁ near −3.5 and a small ε₂.", "From 0.51 eV to 2.17 eV, ε₁ is negative for one polarisation and positive for another. But to count as hyperbolic it has to be larger in size than ε₂ in both, and no such range is 0.05 eV wide. Within that stretch it comes nearest at 1.64 eV, where ε is −13 + 34i along a, −35 + 31i along b and 11 + 32i along c.", "The remaining notes are on the crystal's structure and ground state.", "The crystal's relaxation moved far from the starting structure."]}, "run_times": {"this_property": ["r²SCAN single point with independent-particle optics (8 atoms, 400 k-points, 200-point k-mesh for the optics, 102 bands, k·p interpolation between the k-points): 59 s on 4 vCPUs (Intel Xeon)."]}}